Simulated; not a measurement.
{"formula": "Mn3Fe3Si2", "space_group": "R3m", "property": "altermagnetism and spin splitting", "method": {"name": "r²SCAN", "program": "dft", "known_error": "Its classing of a given order agreed with a second analysis for all 137 antiferromagnets in our tests, so it is as sure as the calculated order and structure."}, "notes": ["The remaining notes are on the crystal's structure and ground state.", "r²SCAN puts the magnetic metals Cr, Fe and Co too low in energy beside many of their compounds, so one that has been made can seem unstable, most of all where that element is among its competing phases.", "r²SCAN can give a metal moments that are too large, or that the real one lacks, and can choose the wrong order.", "r²SCAN's large moments on Mn made several metals' volumes over 5% too large in our tests."], "caution": "The crystal's structure or ground state is in some doubt; see the notes after the results.", "structure": {"cell": {"a": 4.06, "c": 20.027}, "sites": [["Mn", "3a", 0, 0, 0], ["Mn", "3a", 0, 0, 0.2507], ["Mn", "3a", 0, 0, 0.5034], ["Fe", "3a", 0, 0, 0.1233], ["Fe", "3a", 0, 0, 0.6299], ["Fe", "3a", 0, 0, 0.7539], ["Si", "3a", 0, 0, 0.3774], ["Si", "3a", 0, 0, 0.8768]], "relaxed_in": "r²SCAN", "starting_structure": "a calculated one from the Materials Project"}, "values": {"is_altermagnet": false, "largest_spin_moment_within_a_sphere_μB": 3.01}, "ground_state": {"method": "r²SCAN", "program": "dft", "energy_above_hull_meV_per_atom": 73, "magnetic_order": "antiferromagnetic", "kind_of_order_is_decided_in_this_method": false}, "notes_on_the_results": {"notes": ["In the calculated order, spins are parallel out to 2.52 Å, and opposed in all of the Fe2–Mn3 pairs at 2.53 Å and in all of the Fe1–Mn2 pairs at 2.55 Å. An element's sites are numbered as they come in the structure. The real crystal's pattern can be another.", "It isn't an altermagnet, since a translation takes one spin's atoms to the other's, which makes the two spins' bands the same at every k-point. None of the orders that were searched is one.", "The remaining notes are on the crystal's structure and ground state.", "The magnetic order is undecided, since the lowest states are too close to rank with confidence."]}}